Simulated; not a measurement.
{"formula": "Sr4Ti5Si4O22", "space_group": "C2/m", "property": "band gap under pressure", "method": {"name": "r²SCAN, from cells of slightly less and more volume with the shape and atoms relaxed, at 0 K", "program": "dft", "known_error": "In our tests of r²SCAN on nine mostly stiff crystals without moments, the gap's dE/d ln V was on average 1.0 eV from the measured one and its dE/dP 7 meV per GPa, though a soft crystal's error per GPa can be many times that."}, "notes": ["The remaining notes are on the crystal's structure and ground state.", "The gap in r²SCAN is typically 20 to 30% too narrow, by our tests."], "caution": "Some of these results are doubtful; see the notes after them.", "values": {"gap_slope_with_pressure_meV_per_GPa": 2.1, "gap_slope_with_log_volume_eV": -0.3, "least_direct_gap_slope_with_log_volume_eV": -0.3, "hydrostatic_bulk_modulus_GPa": 139}, "structure": {"cell": {"a": 13.962, "b": 5.631, "c": 11.887, "beta": 114.35}, "sites": [["Sr", "4i", 0.265, 0, 0.233], ["Sr", "4i", 0.4538, 0, 0.7604], ["Ti", "2a", 0, 0, 0], ["Ti", "4h", 0, 0.2574, 0.5], ["Ti", "4i", 0.2265, 0, 0.4995], ["Si", "4i", 0.0943, 0, 0.7701], ["Si", "4i", 0.3427, 0, 0.9534], ["O", "4i", 0.0302, 0, 0.8563], ["O", "4i", 0.0951, 0, 0.5004], ["O", "4i", 0.2215, 0, 0.8449], ["O", "4i", 0.3534, 0, 0.0905], ["O", "4i", 0.4075, 0, 0.5006], ["O", "8j", 0.0635, 0.2348, 0.6819], ["O", "8j", 0.1055, 0.2604, 0.0814], ["O", "8j", 0.2083, 0.2499, 0.3819]], "relaxed_in": "r²SCAN", "starting_structure": "a measured one from the Crystallography Open Database"}, "ground_state": {"method": "r²SCAN", "program": "dft", "energy_above_hull_meV_per_atom": 0, "band_gap_eV": 2.42, "magnetic_order": "none"}, "notes_on_the_results": {"notes": ["With 2% less and more volume (steps of 0.02 in ln V), and the shape and atoms relaxed, the pressure changes by +2.88 and −2.67 GPa, which is a bulk modulus of 139 GPa. Each 1% of volume changes a by 0.50%, b by 0.25% and c by 0.27%, and the angles too.", "The r²SCAN gap changes by +7 meV when squeezed and by −5 meV when stretched, so dE/d ln V is −0.30 eV and dE/dP is 2.1 meV per GPa.", "The gap stays direct, so the least direct gap has nearly the same slope.", "A slope of under 1 eV in the volume is within the method's error, so even its sign is unsure."]}, "run_times": {"this_property": ["r²SCAN relaxation in a fixed cell, 7 runs (35 atoms, 98 k-points): from 29 s (4 steps) to 56 s (6 steps) on 16 vCPUs (AMD EPYC), summing to 4.9 min.", "r²SCAN single point with band energies, 3 runs (35 atoms): from 10 s (30 k-points, bands at 33 k-points) to 20 s (24 k-points, bands at 32 k-points) on 16 vCPUs (AMD EPYC), summing to 44 s.", "Together these used 91 vCPU-minutes."]}}